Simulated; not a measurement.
{"formula": "NiGe2", "space_group": "Cmce", "property": "surface energy and work function", "of": {"face": "(1 0 0)", "terminations": ["half a plane of Ni, with 2 Ge at 1.25 Å beneath it as cut", "half a plane of Ni, with 2 Ge at 1.45 Å beneath it as cut"]}, "method": {"name": "r²SCAN on a slab", "program": "dft", "known_error": "In our r²SCAN tests, work functions were 0.2 eV too low on average and up to 0.7 (37 faces of 16 crystals), and five elements' mean surface energies within 21% of measurement; compounds' are untested."}, "notes": ["The slab has no spin, so any moment that Ni would take up at the face is left out.", "The surface stress is rough: in our test on one face of a metal, it went from 0.8 to 1.9 N/m with the mesh and the thickness.", "The cut leaves half of one plane on each side, and a face that ends in a whole plane can have very different values.", "The cut breaks 24.3 Ni–Ge (2.48 to 2.51 Å), 12.2 Ge–Ge (2.80 Å) and 3.0 Ni–Ni (2.50 Å) bonds per nm², for the two new faces together.", "The slab's two sides differ, so its energy and stress are their means, and any pair of numbers is in the order of the terminations.", "The slab is bare and stoichiometric. A learned potential (PET-OMat) chose its cut and starting positions, from which r²SCAN relaxed it, with its middle held. A reconstruction may have been missed, and no other thickness was tried.", "The remaining notes are on the crystal's structure and ground state.", "A real form can lie above another if it is made at high pressure or temperature. DFT can also misrank two forms, as r²SCAN puts rutile above anatase, and hcp Co above bcc."], "structure": {"cell": {"a": 10.806, "b": 5.74, "c": 5.731}, "sites": [["Ni", "8d", 0.1156, 0, 0], ["Ge", "8e", 0.25, 0.2445, 0.25], ["Ge", "8f", 0, 0.1546, 0.3434]], "relaxed_in": "r²SCAN", "starting_structure": "a calculated one from the Materials Project", "slab": {"atoms": 24, "thickness_A": 10.8, "surface_cell": {"a": 5.73, "b": 5.74, "gamma": 90.0}}}, "values": {"mean_surface_energy_J_per_m2": 1.13, "work_function_eV": [4.25, 4.59], "mean_tensile_surface_stress_averaged_over_directions_N_per_m": 1.1, "outer_atoms_move_out_from_slab_middle_A": [{"Ni": -0.34}, {"Ni": -0.61}]}, "ground_state": {"method": "r²SCAN", "program": "dft", "energy_above_hull_meV_per_atom": 89, "magnetic_order": "none"}, "notes_on_the_results": {"notes": ["Another cut of this face gives 1.3 J/m², as the mean of its two sides.", "Another cut of this face gives 1.23 J/m².", "The remaining notes are on the crystal's structure and ground state.", "Another structure of this formula, one built by analogy with a form of NiSi₂, in space group Fm-3m, lies 26 meV per atom below the crystal."]}, "run_times": {"this_property": ["The learned potential PET-OMat, first guess at the structure, which DFT may not use (12 atoms): 8 s on 4 vCPUs (Intel Xeon).", "The learned potential PET-OMat, screening and relaxations of candidate slabs, 4 runs (at most 112 atoms): from 56 s (1 face) to 4.8 min (14 faces) on 16 vCPUs (AMD EPYC), summing to 7.8 min.", "r²SCAN relaxation in a fixed cell, 6 runs (cell with vacuum): from 29 s (24 atoms, 49 k-points, 4 steps) to 2.1 min (48 atoms, 28 k-points, 6 steps) on 16 vCPUs (AMD EPYC), summing to 5.9 min.", "r²SCAN single point, 10 runs: from 18 s (12 atoms, 1,200 k-points) to 1.8 min (48 atoms, 50 k-points, cell with vacuum) on 16 vCPUs (AMD EPYC), summing to 8.0 min.", "Together these used 5.8 vCPU-hours.", "These runs were for 6 cuts of its faces together."]}}